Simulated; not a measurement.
{"title": "Selective deposition: the packing of a layer of BuSH [butanethiol] on hydroxylated monoclinic HfO₂(-111), with 2.3 terminal OH and 2.3 bridging OH per nm²", "series": [{"series": "Selective deposition: a layer of BuSH [butanethiol] on each surface", "what_changes": "the surface"}, {"series": "Selective deposition: a layer of each inhibitor on hydroxylated monoclinic HfO₂(-111), with 2.3 terminal OH and 2.3 bridging OH per nm²", "what_changes": "the inhibitor"}], "layer": "a layer of C₄H₉S from BuSH, held by S–Hf bonds, in place of some of the face's OH", "equation": "BuSH + OH* → C₄H₉S* + H₂O", "notation": "A star marks what is bound to the surface.", "method": {"slab": "The slab was cut from the bulk crystal, with 3 trilayers, of which the lowest is held. Water was split on it, at places that were sought with the learned potential PET-MAD and ranked in r²SCAN+rVV10. Its back has the same ending, which is held too. For this record DFT relaxed all but the 45 held atoms of the slab's 126 (Hf₃₆H₁₂O₇₈), in a periodic cell of 11.87 by 12.09 Å at 114° (1.31 nm²) that is 32.5 Å high.", "dft": "Plane-wave PAW DFT, with a cutoff of 540 eV (around which the plane waves fade out), the Γ point alone, Gaussian smearing of 0.01 eV and a dipole correction. Each gas is one molecule in a box, at the same cutoff. Structures were converged on r²SCAN+rVV10's own forces, nearly always to 0.04 eV/Å, and to 0.1 unless a doubt says otherwise, by our optimiser, in which a learned potential only chooses the next point. Each energy is then a single point with a search for lower electronic states, magnetic ones included. The values in HSE06-D3(BJ), optB88-vdW, rev-vdW-DF2 and ωB97M-V are such single points on r²SCAN+rVV10's structures, and not those methods' own minima or saddles.", "form": "Its form is the product of a first reaction on the clean face: condensation of its S–H with the face's O–H group. Our rule on r²SCAN+rVV10's rates picked it as the likeliest to last, of the forms that were calculated.", "search": "Molecules were added one at a time, from 469 starts in all, which the potential PET-MAD (PET-MAD-S 1.6, learned from r²SCAN without spin), with D3(BJ) added, relaxed and ranked. In that search each took the lowest site that was left, and the earlier ones kept theirs, though DFT may have preferred other sites at each coverage. The best were also annealed from 450 K with a second learned potential. At each listed coverage DFT took a few steps from the best few of each search, and relaxed the lowest. A lower packing may exist."}, "known_errors": ["This method's transition states missed our check against measurements: r²SCAN+rVV10 put 18 of 19, mostly of small molecules on silicon and metals, lower against the gas than experiments do, and was off by 0.38 eV on average (76% of their mean size, or 3.7 decades in a rate at 250 °C), and rev-vdW-DF2 by 0.30 eV (59%). A second check judged r²SCAN+rVV10's mean errors by pass marks that we fixed beforehand. Its measurements are mostly of small molecules, and its desorptions mostly of weakly bound ones, near 200 K. The 55 free-energy barriers to desorption from metals were 22% off, mostly too high, which passes, but is no better than guessing one value for all (rev-vdW-DF2 was 30% off, mostly too low, and misses). Without Au and Ag r²SCAN+rVV10's error is 32%, which would miss. The 31 on bare oxides and graphite were 18% off, which passes (rev-vdW-DF2 was 29% off, and misses). The 20 prefactors of desorption were 1.5 decades off, mostly too high, which only just passes, but is no better than guessing one value for all. The 16 free-energy barriers to a first reaction on metals were 26% off, mostly too low, which misses (rev-vdW-DF2 was 26% off, mostly too low, and misses). The 14 free-energy barriers to a layer's decomposition on metals were 51% off, mostly too high, which misses, and is no better than guessing one value for all (rev-vdW-DF2 was 50% off, and misses). The worst was four times too high, in a perfect layer that left its fragments no free site, and 3 more layers gave no value. The 10 chances that a precursor reacts at a collision were 4.2 decades off, too high in 8, which misses, and is no better than guessing one value for all (rev-vdW-DF2 was 4.0 decades off, too high in 8, and misses). About half of those references are our estimates from the dose that saturates a face, whereas the calculation is for its best site. The 12 chances that H₂ or CH₄ reacts at a collision with a metal were 1.6 decades off, too high in 12, which passes (rev-vdW-DF2 was 1.0 decades off, too high in 10, and passes). The 43 full layers' densities were 27% off, which misses. On metals the outcome was right for 42 of 43 molecules that react on heating, and 18 of 27 that leave whole, which misses. Another 5 of its slowest cases hadn't ended. No rate was checked for a precursor of Mo, Ru or Hf, on a native oxide, or for any precursor on a layer.", "Of 30 random early layers that were searched again, twice as hard and from another seed, 28 (nine on conductors) were compared in r²SCAN+rVV10, as the other two had since been given another form. The full layer's count changed in 10 (36%), by one molecule in seven and by two in three, so its density is rough. At the same coverage the mean energy of adding moved by 0.05 eV on average (4% of its mean size), either way. The first molecule's moved by over 0.1 eV in five, and by 0.69 eV (32%) at most.", "A terminal OH can lean over to bridge two Hf at almost no change of energy, so an adsorbate can move it. On the like face of ZrO₂ every OH is bridging.", "Every molecule takes one form, that of the first on the clean face, and counts only if it lies about as close to the face as that. Later reactions, such as further bonds to the face or cross-links, are left out, as are the barriers to adding each molecule. The cell holds a whole number of molecules, so the density comes in steps of 0.76 per nm². A real layer has disorder and gaps that so small a cell can't show.", "Energies are electronic ones, extrapolated to no smearing, with no zero-point, thermal or entropy terms and no spin–orbit coupling. They hold for this slab and coverage, and the slab's size wasn't varied for this case.", "These are calculated steps on ideal slabs, and no forecast of whether or where a film grows, even where the methods agree. A rule that we built on such steps called 22 of 50 published cases of selective deposition rightly (44%), where always saying “no selectivity” gets 25."], "coverages": {"about": "An energy of adding is the equation's, for each molecule that was added since the row before, and is negative where that is favourable. Heights are those of each molecule's top atom above the clean face's four highest heavy atoms. The hidden share and the widest opening (a circle's diameter) are of the molecules' van der Waals spheres, seen from straight above. The spacing is the mean distance to the nearest molecule's foot. Charges are Bader's, for each molecule's largest fragment. All but the energies are r²SCAN+rVV10's.", "in_order": [{"molecules": 0, "per_nm2": 0.0, "protons_on_the_face": {"O–H": 6}, "dipole_e_Å": 0.01, "levels_from_the_vacuum_eV": {"highest_filled": -7.01, "lowest_empty": -2.15}}, {"molecules": 1, "per_nm2": 0.8, "energy_of_adding_eV": {"r²SCAN+rVV10": -0.35, "rev-vdW-DF2": -0.24, "optB88-vdW": -0.33, "HSE06-D3(BJ)": -0.62, "ωB97M-V": -0.41}, "bonds_to_the_face": {"S–Hf": {"for_each_molecule": 2.0, "mean_Å": 2.72}}, "heights_Å": [3.0], "spacing_Å": 11.9, "hidden_share": 0.25, "widest_opening_Å": 8.1, "charge_e": -0.62, "protons_on_the_face": {"O–H": 5}, "dipole_e_Å": 0.16, "levels_from_the_vacuum_eV": {"highest_filled": -5.99, "lowest_empty": -1.96}}, {"molecules": 2, "per_nm2": 1.5, "bonds_to_the_face": {"S–Hf": {"for_each_molecule": 2.0, "mean_Å": 2.72}}, "heights_Å": [3.1, 3.6], "spacing_Å": 6.7, "hidden_share": 0.49, "widest_opening_Å": 6.1, "charge_e": -0.62, "protons_on_the_face": {"O–H": 4}, "dipole_e_Å": 0.25, "levels_from_the_vacuum_eV": {"highest_filled": -5.83, "lowest_empty": -1.83}}, {"molecules": 3, "per_nm2": 2.3, "bonds_to_the_face": {"S–Hf": {"for_each_molecule": 2.0, "mean_Å": 2.73}}, "heights_Å": [3.0, 3.3, 3.5], "spacing_Å": 6.7, "hidden_share": 0.75, "widest_opening_Å": 2.8, "charge_e": -0.62, "protons_on_the_face": {"O–H": 3}, "dipole_e_Å": 0.34, "levels_from_the_vacuum_eV": {"highest_filled": -5.75, "lowest_empty": -1.7}}, {"molecules": 4, "per_nm2": 3.1, "bonds_to_the_face": {"S–Hf": {"for_each_molecule": 1.8, "mean_Å": 2.67}}, "heights_Å": [3.0, 3.4, 4.7, 4.8], "spacing_Å": 4.3, "hidden_share": 0.84, "widest_opening_Å": 2.8, "charge_e": -0.61, "protons_on_the_face": {"O–H": 2}, "dipole_e_Å": 0.2, "levels_from_the_vacuum_eV": {"highest_filled": -5.62, "lowest_empty": -1.9}}, {"molecules": 5, "per_nm2": 3.8, "is": "the full layer", "bonds_to_the_face": {"S–Hf": {"for_each_molecule": 1.8, "mean_Å": 2.67}}, "heights_Å": [2.9, 3.9, 5.0, 5.6, 5.8], "spacing_Å": 4.1, "hidden_share": 0.94, "widest_opening_Å": 2.1, "charge_e": -0.6, "protons_on_the_face": {"O–H": 1}, "dipole_e_Å": 0.22, "levels_from_the_vacuum_eV": {"highest_filled": -5.59, "lowest_empty": -1.86}}, {"molecules": 6, "per_nm2": 4.6, "is": "one more than the full layer", "bonds_to_the_face": {"S–Hf": {"for_each_molecule": 2.0, "mean_Å": 2.69}}, "heights_Å": [3.1, 3.6, 4.7, 5.7, 5.9, 6.4], "spacing_Å": 3.7, "hidden_share": 0.98, "widest_opening_Å": 0.5, "charge_e": -0.6, "dipole_e_Å": 0.32, "levels_from_the_vacuum_eV": {"highest_filled": -5.32, "lowest_empty": -1.77}}]}, "full_layer": {"criterion": "By our own criterion the layer is full once further molecules would each gain over 0.7 eV less than the first, on average. That is, roughly and within bounds of our own, how much more weakly a molecule could bind and still be taken up and stay at 200 °C.", "molecules": 5, "per_nm2": 3.8, "count_by_each_method_among_the_listed_coverages": {"r²SCAN+rVV10": 5, "rev-vdW-DF2": 5, "optB88-vdW": 5, "HSE06-D3(BJ)": 5, "ωB97M-V": 5}}, "values": [{"quantity": "the energy of adding the first molecule", "eV": {"r²SCAN+rVV10": -0.35, "rev-vdW-DF2": -0.24, "optB88-vdW": -0.33, "HSE06-D3(BJ)": -0.62, "ωB97M-V": -0.41}, "agreement": "The slab's 5 methods with dispersion agree on the sign, and span 0.38 eV, or 109% of r²SCAN+rVV10's value."}, {"quantity": "the mean energy of adding a molecule, up to the full layer", "eV": {"r²SCAN+rVV10": -0.17, "rev-vdW-DF2": -0.13, "optB88-vdW": -0.23, "HSE06-D3(BJ)": -0.46, "ωB97M-V": -0.24}, "agreement": "The slab's 5 methods with dispersion agree on the sign, and span 0.33 eV, or 194% of r²SCAN+rVV10's value."}], "structure": {"about": "The full layer as r²SCAN+rVV10 relaxed it, in Å, without the hydrogens on carbon. The vacuum lies along +z.", "cell_in_the_plane": [[11.87, 0.0], [-4.94, 11.03]], "molecules": ["C -7.18 10.39 18.70; C -5.91 10.66 17.90; C -4.72 10.98 18.79; C -3.45 11.46 18.09; S -2.60 10.20 17.07", "C -1.36 3.31 20.89; C -1.03 4.45 19.95; C 0.26 4.22 19.17; C 0.46 5.28 18.10; S 2.10 5.17 17.29", "C 4.05 2.68 19.64; C 5.41 3.37 19.55; C 6.21 2.87 18.35; C 7.65 3.36 18.37; S 8.65 2.57 17.06", "C -0.06 8.96 21.68; C 0.22 8.35 20.32; C 0.57 9.41 19.28; C 0.79 8.83 17.89; S 1.22 10.17 16.74", "C 7.86 7.96 21.50; C 8.35 7.64 20.09; C 7.22 7.20 19.17; C 7.70 7.02 17.73; S 6.51 6.05 16.75"], "atoms_of_the_face_that_they_are_bonded_to": "Hf 2.14 9.05 14.48; Hf 7.80 5.36 14.45; Hf -3.53 9.36 14.71; Hf 7.64 1.98 14.73; Hf 2.01 5.63 14.78; Hf -1.31 3.49 15.15; Hf -0.71 10.92 15.20; Hf 5.00 7.20 15.05"}, "notes_on_the_results": {"doubts": ["At 200 °C, with the inhibitor at 100 Pa and what it gives off at 0.1 Pa, this layer's free energy is about 0.3 eV a cell above that of a layer of 3 molecules, by r²SCAN+rVV10 and a lone molecule's thermal terms. So it would fill only with more of the inhibitor, or less of that gas."]}, "run_times": ["search for a layer's packing with the learned potential PET-MAD and D3(BJ), 7 runs (140 to 224 atoms): 8 to 913 s each on 32 vCPUs (AMD EPYC).", "r²SCAN+rVV10 relaxation, with the learned potential PET-MAD choosing the steps, 3 runs (126 to 174 atoms): 32 to 344 s each on 16 vCPUs (AMD EPYC).", "r²SCAN+rVV10 single point, with a search for lower electronic states, 9 runs (126 to 198 atoms): 163 to 337 s each on 16 vCPUs (AMD EPYC, Intel Xeon).", "anneals by molecular dynamics, and relaxations with a learned potential, and not DFT, 6 runs (138 to 198 atoms): 121 to 181 s each on one shared H100.", "r²SCAN+rVV10 start of a relaxation, with the learned potential PET-MAD choosing the steps, 30 runs (138 to 198 atoms): 49 to 444 s each on 16 vCPUs (AMD EPYC, Intel Xeon).", "r²SCAN+rVV10 relaxation of a molecule in the DFT code, with the learned potential PET-MAD choosing the steps, 2 runs (3 to 15 atoms): 24 to 27 s each on 8 vCPUs (AMD EPYC, Intel Xeon).", "r²SCAN+rVV10 single point of a molecule in the DFT code, with a search for lower electronic states, 2 runs (3 to 15 atoms): 26 to 27 s each on 8 vCPUs (AMD EPYC, Intel Xeon).", "search for a layer's weakest molecule with the learned potential PET-MAD and D3(BJ) (196 atoms): 89 s on 16 vCPUs (AMD EPYC).", "rev-vdW-DF2 single point, with a search for lower electronic states, 8 runs (126 to 198 atoms): 80 to 240 s each on 16 vCPUs (AMD EPYC, Intel Xeon).", "optB88-vdW single point, with a search for lower electronic states, 8 runs (126 to 198 atoms): 118 to 1,010 s each on 16 vCPUs (Intel Xeon).", "HSE06-D3(BJ) single point, with a search for lower electronic states, 8 runs (126 to 198 atoms): 608 to 2,198 s each on 16 vCPUs (AMD EPYC, Intel Xeon).", "ωB97M-V single point, with a search for lower electronic states, 8 runs (126 to 198 atoms): 2,397 to 6,338 s each on 16 vCPUs (AMD EPYC, Intel Xeon).", "rev-vdW-DF2 single point of a molecule in the DFT code, with a search for lower electronic states, 2 runs (3 to 15 atoms): 24 to 27 s each on 8 vCPUs (AMD EPYC, Intel Xeon).", "optB88-vdW single point of a molecule in the DFT code, with a search for lower electronic states, 2 runs (3 to 15 atoms): 21 to 34 s each on 8 vCPUs (AMD EPYC, Intel Xeon).", "HSE06-D3(BJ) single point of a molecule in the DFT code, with a search for lower electronic states, 2 runs (3 to 15 atoms): 27 to 29 s each on 8 vCPUs (AMD EPYC, Intel Xeon).", "ωB97M-V single point of a molecule in the DFT code, with a search for lower electronic states, 2 runs (3 to 15 atoms): 72 to 108 s each on 8 vCPUs (AMD EPYC, Intel Xeon)."]}